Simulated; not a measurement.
{"formula": "SrRhAsF", "space_group": "P4/nmm", "property": "electric field gradients and quadrupole couplings", "method": {"name": "r²SCAN", "program": "dft", "known_error": "In our tests on 74 crystals, none a known magnet or with a U, 83 quadrupole couplings lay typically 10% from the measured ones, but small ones can be far off, and in four salts with nearly degenerate d orbitals Fe's Mössbauer splittings were mostly 1.6 to 3 times too large."}, "notes": ["The gradients are for atoms at rest. Vzz is the tensor's principal value of largest size. A coupling is the size of eQVzz/h, for the isotope's tabulated quadrupole moment Q (Stone, IAEA, INDC(NDS)-0833, 2021).", "The gradients are those of the magnetic state, whose order, uneven filling of the orbitals or slight distortion can give a site a gradient or an asymmetry that the structure's symmetry forbids. Where it makes a site's atoms differ, the largest is given. An NQR line leaves out the hyperfine field of that order, which would split it."], "caution": "Some of these results are doubtful; see the notes after them.", "values": {"sites": {"Sr": {"Vzz_1e21_V_per_m2": -0.31, "asymmetry": 0.0, "isotope": "87Sr", "quadrupole_coupling_size_MHz": 2.27, "highest_NQR_line_MHz": 0.379}, "Rh": {"Vzz_1e21_V_per_m2": 1.18, "asymmetry": 0.0}, "As": {"Vzz_1e21_V_per_m2": -4.4, "asymmetry": 0.0, "Vzz_axis": "along c", "isotope": "75As", "quadrupole_coupling_size_MHz": 33.1, "highest_NQR_line_MHz": 16.5}, "F": {"Vzz_1e21_V_per_m2": 0.79, "asymmetry": 0.0}}}, "structure": {"origin_choice": 2, "cell": {"a": 4.14, "c": 8.591}, "sites": [["Sr", "2c", 0.25, 0.25, 0.34], ["Rh", "2a", 0.75, 0.25, 0], ["As", "2c", 0.25, 0.25, 0.8482], ["F", "2b", 0.75, 0.25, 0.5]], "relaxed_in": "r²SCAN", "starting_structure": "a calculated one from the Alexandria database"}, "ground_state": {"method": "r²SCAN", "program": "dft", "energy_above_hull_meV_per_atom": 0, "magnetic_order": "ferromagnetic", "kind_of_order_is_decided_in_this_method": false}, "notes_on_the_results": {"notes": ["By Löwdin's projections, As's p orbital along the axis of Vzz holds 1.23 electrons, and the two across it 1.19 each on average. These counts move charge from anions to cations, so they compare only between sites with like neighbours, and to about 0.03 electron. In our tests an imbalance of under 0.2 electron followed the gradient poorly.", "At Sr, Rh and F, a coarser mesh of k-points may change the gradient by up to a quarter, or by 0.04 × 10²¹ V/m² where it is small.", "The remaining notes are on the crystal's structure and ground state.", "The magnetic order is undecided, since the lowest states are too close to rank with confidence. DFT often gives a metal weak moments that the real one lacks, so this one's may not be real."]}, "run_times": {"this_property": ["r²SCAN single point with electric field gradients, 2 runs (8 atoms, spin-polarised): 26 s (1,210 k-points) and 57 s (2,700 k-points) on 16 vCPUs (AMD EPYC).", "r²SCAN single point (8 atoms, 576 k-points, spin-polarised): 51 s on 4 vCPUs (AMD EPYC).", "Together these used 26 vCPU-minutes."]}}